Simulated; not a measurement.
{"formula": "AgRhMo2O8", "space_group": "P-3m1", "property": "relaxed structure and formation energy", "method": {"name": "r²SCAN", "program": "dft", "known_error": "On oxides and halides in our tests, it missed measured formation enthalpies by 0.07 eV per atom and volumes by 1% on average. Its competing phases and elements may have used any of our builds. Put on one zero, their energies agreed within 0.13 meV per atom in nine of ten, but about one magnetic run in fifty ended in another state."}, "notes": ["A learned potential took the relaxation's first steps, and DFT finished it. No distortion of lower symmetry was looked for, except any that an order of spins or orbitals brings, so the crystal may be unstable against one.", "The hull is built from a list of measured and predicted phases of these elements, in the same method. Most of those were relaxed by a learned potential and then loosely by DFT, which in a few left the potential's cell as it was.", "In our tests the cohesive energies of 22 transition metals missed by 0.4 eV per atom on average, and a compound carries its elements' errors in proportion.", "A label such as O1 counts that element's sites, in the structure's order.", "The formation energy is relative to fcc Ag, fcc Rh, bcc Mo and O₂ molecules.", "Our list of phases has no other structure of this formula, so none was compared.", "r²SCAN puts Cu's and Ag's filled d levels too high, so such a compound's gap is typically 0.8 to 1.5 eV too narrow, and can close."], "values": {"formation_energy_eV_per_atom": -1.57, "energy_above_hull_meV_per_atom": 49, "cohesive_energy_eV_per_atom": 5.09, "band_gap_eV": 1.92, "gap_is_direct": false, "least_direct_gap_eV": 2.05, "density_g_per_cm3": 4.93, "volume_Å3_per_atom": 14.89, "magnetic_order": "none", "dimensions_of_bonding": 3, "is_polar": false, "nearest_neighbours_Å": {"Mo–O": 1.72, "Rh–O": 1.99, "Ag–O": 2.54}, "neighbours": {"Ag": "6 O at 2.54 Å", "Rh": "6 O at 1.99 Å [RhO₆ octahedron]", "Mo": "4 O (1 at 1.72 and 3 at 1.79 Å) [MoO₄ tetrahedron]", "O1": "1 Mo at 1.72 Å", "O2": "1 Mo at 1.79 Å, 1 Rh at 1.99 Å (Mo–O–Rh 161°) and 1 Ag at 2.54 Å"}, "shortest_distances_of_other_pairs_Å": {"Ag–Rh": 3.19, "Ag–Mo": 3.58, "Rh–Mo": 3.72}, "lowest_mixture_of_other_formulas": [{"formula": "MoO3", "space_group": "P2_1/c", "share_of_atoms": 0.667, "formation_energy_eV_per_atom": -2.069, "structure_is_from": "the Materials Project"}, {"formula": "AgRhO2", "space_group": "R-3m", "share_of_atoms": 0.333, "formation_energy_eV_per_atom": -0.718, "structure_is_from": "the Materials Project"}], "energy_above_that_mixture_meV_per_atom": 49}, "structure": {"cell": {"a": 5.683, "c": 6.39}, "sites": [["Ag", "1a", 0, 0, 0], ["Rh", "1b", 0, 0, 0.5], ["Mo", "2d", "1/3", "2/3", 0.2257], ["O", "2d", "1/3", "2/3", 0.9572], ["O", "6i", 0.1607, 0.8393, 0.3119]], "relaxed_in": "r²SCAN", "before_relaxation": {"source": "a calculated one from the Alexandria database", "space_group": "P-3m1", "cell": {"a": 5.778, "c": 6.557}, "sites": [["Ag", "1a", 0, 0, 0], ["Rh", "1b", 0, 0, 0.5], ["Mo", "2d", "1/3", "2/3", 0.2308], ["O", "2d", "1/3", "2/3", 0.9651], ["O", "6i", 0.1596, 0.8404, 0.3133]]}}, "notes_on_the_results": {"notes": ["Through its 6 O, Ag shares faces with 2 Rh, and corners with 6 Mo. Through its 6 O, Rh shares faces with 2 Ag, and corners with 6 Mo. Through its 4 O, Mo shares corners with 3 Ag and 3 Rh.", "The MoO₃ in the mixture lies 28 meV per atom below a measured form, which is in space group Pnma (COD 9014987).", "No moments survive from a start with parallel spins.", "The band gap is indirect, from M to a point near k = (0.19, 0.2, 0.01). The least direct gap lies at a point near k = (0.33, 0.15, 0.07). Here k is in the reciprocal axes of the conventional cell."]}, "run_times": {"relaxation_and_ground_state": ["The learned potential PET-MAD, first guess at the structure, which DFT may not use (12 atoms): 11 s on 4 vCPUs (Intel Xeon).", "r²SCAN single point, 2 runs (12 atoms): 11 s (4×4×4 k-mesh, spin-polarised) and 12 s (288 k-points) on 4 vCPUs (AMD EPYC).", "r²SCAN relaxation (12 atoms, 4×4×4 k-mesh, 6 steps): 13 s on 4 vCPUs (AMD EPYC).", "r²SCAN single point with band energies, 3 runs (12 atoms, 4×4×4 k-mesh): from 11 s (bands at 39 k-points) to 15 s (bands at 79 k-points) on 4 vCPUs (AMD EPYC), summing to 38 s.", "Together these used 5.7 vCPU-minutes."]}}